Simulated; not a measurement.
{"formula": "Yb2Pt(BO3)2", "space_group": "P-1", "property": "band gap", "method": {"name": "HSE06, without phonons or spin–orbit coupling", "program": "dft", "known_error": "We have no test on such magnets, and in our tests on 44 magnetic insulators of 3d metals HSE06 missed the measured gap by 0.7 eV on average."}, "notes": ["HSE06 with spin–orbit coupling isn't set up here for magnets.", "Spin–orbit coupling, which is left out, splits a partly filled f shell, and may change this gap markedly.", "Coordinates of k are in the reciprocal axes of the conventional cell.", "The remaining notes are on the crystal's structure and ground state.", "r²SCAN binds trivalent Yb too weakly, by about 0.6 eV for each Yb atom beyond its usual error, and divalent YbCl₂ by 0.4, in our tests against measurement. It also puts Yb's filled 4f levels too high, which narrows the gap of a compound of divalent Yb or closes it.", "r²SCAN can give a metal moments that are too large, or that the real one lacks, and can choose the wrong order."], "caution": "Some of these results are doubtful; see the notes after them.", "structure": {"cell": {"a": 4.187, "b": 5.429, "c": 6.475, "alpha": 81.02, "beta": 70.85, "gamma": 75.71}, "sites": [["Yb", "2i", 0.1659, 0.3731, 0.2328], ["Pt", "1a", 0, 0, 0], ["B", "2i", 0.4458, 0.7605, 0.2752], ["O", "2i", 0.1632, 0.7017, 0.4331], ["O", "2i", 0.3458, 0.4413, 0.8506], ["O", "2i", 0.4586, 0.0064, 0.7659]], "relaxed_in": "r²SCAN", "starting_structure": "a calculated one from the Alexandria database"}, "values": {"band_gap_eV": 1.65, "gap_type": "direct", "valence_top_at": "zone-boundary point k = (0, 0.5, 0.5)", "conduction_bottom_at": "zone-boundary point k = (0, 0.5, 0.5)", "least_direct_gap_eV": 1.65, "band_gap_with_spin_orbit_eV": null, "sizes_of_the_largest_moments_within_atomic_spheres_μB": {"Yb": 0.98}}, "ground_state": {"method": "r²SCAN", "program": "dft", "energy_above_hull_meV_per_atom": 279, "band_gap_eV": 0.0, "band_gap_with_spin_orbit_eV": 0.0, "magnetic_order": "ferromagnetic", "kind_of_order_is_decided_in_this_method": false}, "notes_on_the_results": {"notes": ["Both edges belong to the minority spin.", "HSE06 can hold up moments and open a false gap in a compound of a 4d or 5d metal that is really a metal, as many ruthenates and molybdates are.", "The structure was relaxed as a metal's, since r²SCAN leaves it no gap.", "The remaining notes are on the crystal's structure and ground state.", "The crystal's relaxation moved far from the starting structure.", "The magnetic order is undecided, since the lowest states are too close to rank with confidence.", "With an open 4f shell on Yb, the crystal may really have a gap: in our tests r²SCAN left none in NaYbS₂, to which HSE06 gave 2.2 eV."]}, "run_times": {"this_property": ["HSE06 single point with band energies, 2 runs (11 atoms, 120 k-points, spin-polarised): 20 min (bands at 7 k-points) and 23 min (bands at 16 k-points) on 16 vCPUs (Intel Xeon)."]}}